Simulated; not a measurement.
{"formula": "Sc2Rh5AlB2", "space_group": "P4/mbm", "property": "Bader charges", "method": {"name": "r²SCAN, with Bader's analysis of the density", "program": "our DFT code", "known_error": "In our tests on over 100 crystals, our DFT code's and VASP's mean charges of an element differed by 0.01 e in the median, and by about 0.3 e at most, in perchlorates, where our DFT code's match a calculation with all the electrons."}, "notes": ["Sites are numbered by element in the order of the structure's list, and are given only where an element's atoms differ by 0.05 e or more.", "A Bader charge is not an oxidation state: in a salt it's usually smaller, and in an alloy it also counts how the atoms share the space.", "Our own script averages the atoms' charges, and gives any maximum of the density on a bond between two like atoms of a non-metal or metalloid to those atoms.", "Electrons between the atoms, as in an electride, count as an atom's unless the density has a maximum there."], "values": {"mean_charges_e": {"Sc": 1.64, "Rh": -0.98, "Al": 1.83, "B": -0.11}, "charges_of_unlike_sites_e": {"Rh1": -0.61, "Rh2": -1.07}, "mean_basin_volumes_Å3": {"Sc": 9.7, "Rh": 18.0, "Al": 6.3, "B": 7.4}}, "structure": {"cell": {"a": 9.282, "c": 3.036}, "sites": [["Sc", "4g", 0.1751, 0.6751, 0], ["Rh", "2c", 0, 0.5, 0.5], ["Rh", "8j", 0.0707, 0.2163, 0.5], ["Al", "2a", 0, 0, 0], ["B", "4g", 0.3757, 0.8757, 0]], "relaxed_in": "r²SCAN", "starting_structure": "a calculated one from the Materials Cloud three-dimensional crystals database, as copied in the data set Massive Atomic Diversity"}, "ground_state": {"method": "r²SCAN", "program": "our DFT code", "energy_above_hull_meV_per_atom": 0, "magnetic_order": "none"}, "run_times": {"this_property": ["Our DFT code, r²SCAN single point with Bader charges (20 atoms, 352 k-points): 18 s on 16 vCPUs (AMD EPYC)."]}}